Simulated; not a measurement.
{"material": "amorphous Si₀.₈In₀.₂O₁.₉ on GaN", "family": "amorphous insulators on GaN and silicon carbide", "design": {"channel": "GaN", "host": "Si", "guest": "In", "share": 0.2, "nitrogen": 0}, "what": "one periodic stack of amorphous Si₀.₈In₀.₂O₁.₉ and GaN(0001), with two interfaces", "formula": "Ga120In8H18N120O85Si32", "method": "Quenched from the melt with the learned potential PET-MAD, and partly relaxed in r²SCAN with the channel's inner planes held. The barriers use this stack's line-up, HSE06 edges for the channel, and dielectric-dependent PBE0 edges for the vibrating glass. The channel is two mirrored halves, whose backs are capped with hydrogen and face each other across a gap.", "check_against_measurements": {"summary": "Barriers for holes were compared with 18 photoemission values from three groups, mostly of simple oxides on GaN. A change of insulator within one group's values was 0.63 eV off, against 1.03 eV for predicting no change, but among the metal oxides alone it was hardly better than predicting no change. Barriers for electrons failed the same check (1.6 eV off, no better than no change), and oxynitrides, the interface's own dipole and the other properties are unchecked.", "properties": {"barrier for holes": {"bar": "missed, with an error in a change of 0.63 eV, where 0.5 was allowed and predicting no change gives 1.03", "least_change_taken_as_resolved": "0.65 eV"}}, "failed": {"barrier for electrons": "an error in a change of 1.63 eV, against a bar of 0.50 and 1.60 for predicting no change"}}, "known_limit": "Against 12 measured cases on GaN and SiC, ten of this method's conduction edges were within about 0.8 eV, as often high as low. MgO's was about 3 eV too low, and that of an oxide of Al and Ti 1.5 eV too high. So a change in the barrier for electrons between insulators was no better than predicting none.", "caveats": ["By our own rule, a cell is partly crystallised if its cations' strongest Bragg peak is over half a perfect crystal's. Glassy ones have 0.15 to 0.4 of it, and some lie between.", "The hybrid's gaps of these glasses can miss those of real films by about 2 eV either way. Silica's is 9.9 eV against a measured 8.9 (Afanas'ev and Stesmans, 2000), and MgO's barriers on GaN are 2.3 eV for holes and 0.1 for electrons, against a measured 1.2 and 2.8 (Supardan and colleagues, 2019)."], "against_photoemission": "This very pair wasn't compared. In the check's SiO₂ on GaN, the barrier for holes is within 0.1 eV of the median of 2 series of measurements (whose values span 1.2 eV). This design may miss by another amount.", "quench_ps": 13.8, "partly_crystallised": false, "strongest_bragg_peak_of_the_cations": 0.172, "barriers_ev": {"electrons": 1.897, "holes": 2.04}, "r2scan_gap_at_one_k_point_ev": 2.015, "largest_force_left_ev_angstrom": 0.125, "structure_from_learned_potential": {"lattice_angstrom": [[9.567, 5.524, 0.0], [-9.567, 5.524, 0.0], [0.0, 0.0, 48.285]], "sites_fractional": [["Ga", 0.0028, 0.5027, 0.5816], ["Ga", 0.1636, 0.8312, 0.5828], ["Ga", 0.0033, 0.0031, 0.583], ["Ga", 0.1647, 0.3345, 0.5813], ["Ga", 0.3391, 0.678, 0.5815], ["Ga", 0.327, 0.1568, 0.5823], ["Ga", 0.4996, 0.5051, 0.5843], ["Ga", 0.6682, 0.833, 0.5796], ["Ga", 0.5053, 0.0042, 0.5806], ["Ga", 0.6693, 0.3372, 0.5763], ["Ga", 0.8352, 0.6724, 0.5798], ["Ga", 0.8373, 0.1701, 0.5813], ["N", 0.1684, 0.6667, 0.5679], ["N", 0.3348, 0.9947, 0.5678], ["N", 0.1688, 0.1701, 0.568], ["N", 0.3337, 0.5045, 0.5694], ["N", 0.5059, 0.8403, 0.5664], ["N", 0.4973, 0.3325, 0.5707], ["N", 0.6629, 0.664, 0.567], ["N", 0.8364, 0.0038, 0.569], ["N", 0.674, 0.1733, 0.5669], ["N", 0.836, 0.5039, 0.5678], ["N", 0.0017, 0.838, 0.5675], ["N", 0.9986, 0.3337, 0.5669], ["Ga", 0.1673, 0.667, 0.5278], ["Ga", 0.3329, 0.9983, 0.5277], ["Ga", 0.1664, 0.1669, 0.5279], ["Ga", 0.3333, 0.5009, 0.5284], ["Ga", 0.5004, 0.834, 0.5268], ["Ga", 0.4977, 0.3333, 0.5279], ["Ga", 0.6654, 0.6657, 0.5272], ["Ga", 0.8346, 0.0007, 0.5278], ["Ga", 0.6679, 0.1664, 0.5265], ["Ga", 0.8354, 0.5017, 0.5269], ["Ga", 0.0011, 0.8348, 0.5276], ["Ga", 0.9998, 0.3333, 0.5272], ["N", 0.0, 0.5, 0.514], ["N", 0.1667, 0.8333, 0.514], ["N", 0.0, 0.0, 0.514], ["N", 0.1667, 0.3333, 0.514], ["N", 0.3333, 0.6667, 0.514], ["N", 0.3333, 0.1667, 0.514], ["N", 0.5, 0.5, 0.514], ["N", 0.6667, 0.8333, 0.514], ["N", 0.5, 0.0, 0.514], ["N", 0.6667, 0.3333, 0.514], ["N", 0.8333, 0.6667, 0.514], ["N", 0.8333, 0.1667, 0.514], ["Ga", 0.0, 0.5, 0.4735], ["Ga", 0.1667, 0.8333, 0.4735], ["Ga", 0.0, 0.0, 0.4735], ["Ga", 0.1667, 0.3333, 0.4735], ["Ga", 0.3333, 0.6667, 0.4735], ["Ga", 0.3333, 0.1667, 0.4735], ["Ga", 0.5, 0.5, 0.4735], ["Ga", 0.6667, 0.8333, 0.4735], ["Ga", 0.5, 0.0, 0.4735], ["Ga", 0.6667, 0.3333, 0.4735], ["Ga", 0.8333, 0.6667, 0.4735], ["Ga", 0.8333, 0.1667, 0.4735], ["N", 0.1667, 0.6667, 0.4602], ["N", 0.3333, 1.0, 0.4602], ["N", 0.1667, 0.1667, 0.4602], ["N", 0.3333, 0.5, 0.4602], ["N", 0.5, 0.8333, 0.4602], ["N", 0.5, 0.3333, 0.4602], ["N", 0.6667, 0.6667, 0.4602], ["N", 0.8333, 1.0, 0.4602], ["N", 0.6667, 0.1667, 0.4602], ["N", 0.8333, 0.5, 0.4602], ["N", 0.0, 0.8333, 0.4602], ["N", 1.0, 0.3333, 0.4602], ["Ga", 0.1667, 0.6667, 0.4197], ["Ga", 0.3333, 1.0, 0.4197], ["Ga", 0.1667, 0.1667, 0.4197], ["Ga", 0.3333, 0.5, 0.4197], ["Ga", 0.5, 0.8333, 0.4197], ["Ga", 0.5, 0.3333, 0.4197], ["Ga", 0.6667, 0.6667, 0.4197], ["Ga", 0.8333, 1.0, 0.4197], ["Ga", 0.6667, 0.1667, 0.4197], ["Ga", 0.8333, 0.5, 0.4197], ["Ga", 0.0, 0.8333, 0.4197], ["Ga", 1.0, 0.3333, 0.4197], ["N", 0.0, 0.5, 0.4065], ["N", 0.1667, 0.8333, 0.4065], ["N", 0.0, 0.0, 0.4065], ["N", 0.1667, 0.3333, 0.4065], ["N", 0.3333, 0.6667, 0.4065], ["N", 0.3333, 0.1667, 0.4065], ["N", 0.5, 0.5, 0.4065], ["N", 0.6667, 0.8333, 0.4065], ["N", 0.5, 0.0, 0.4065], ["N", 0.6667, 0.3333, 0.4065], ["N", 0.8333, 0.6667, 0.4065], ["N", 0.8333, 0.1667, 0.4065], ["Ga", 0.0, 0.5, 0.3659], ["Ga", 0.1667, 0.8333, 0.3659], ["Ga", 0.0, 0.0, 0.3659], ["Ga", 0.1667, 0.3333, 0.3659], ["Ga", 0.3333, 0.6667, 0.3659], ["Ga", 0.3333, 0.1667, 0.3659], ["Ga", 0.5, 0.5, 0.3659], ["Ga", 0.6667, 0.8333, 0.3659], ["Ga", 0.5, 0.0, 0.3659], ["Ga", 0.6667, 0.3333, 0.3659], ["Ga", 0.8333, 0.6667, 0.3659], ["Ga", 0.8333, 0.1667, 0.3659], ["N", 0.1667, 0.6667, 0.3527], ["N", 0.3333, 1.0, 0.3527], ["N", 0.1667, 0.1667, 0.3527], ["N", 0.3333, 0.5, 0.3527], ["N", 0.5, 0.8333, 0.3527], ["N", 0.5, 0.3333, 0.3527], ["N", 0.6667, 0.6667, 0.3527], ["N", 0.8333, 1.0, 0.3527], ["N", 0.6667, 0.1667, 0.3527], ["N", 0.8333, 0.5, 0.3527], ["N", 0.0, 0.8333, 0.3527], ["N", 1.0, 0.3333, 0.3527], ["H", 0.3333, 1.0, 0.3315], ["H", 0.1667, 0.1667, 0.3315], ["H", 0.3333, 0.5, 0.3315], ["H", 0.5, 0.8333, 0.3315], ["H", 0.6667, 0.6667, 0.3315], ["H", 0.6667, 0.1667, 0.3315], ["H", 0.8333, 0.5, 0.3315], ["H", 0.0, 0.8333, 0.3315], ["H", 1.0, 0.3333, 0.3315], ["Ga", 0.9982, 0.4909, 0.9979], ["Ga", 0.1638, 0.8289, 0.0014], ["Ga", 0.0001, 0.9954, 0.0024], ["Ga", 0.1685, 0.3347, 0.0004], ["Ga", 0.337, 0.6681, 0.999], ["Ga", 0.3327, 0.1624, 0.0008], ["Ga", 0.4998, 0.5008, 0.9998], ["Ga", 0.6691, 0.8317, 0.0014], ["Ga", 0.497, 0.9987, 0.0017], ["Ga", 0.6672, 0.3342, 0.0065], ["Ga", 0.835, 0.6702, 0.9966], ["Ga", 0.8276, 0.1578, 0.9983], ["N", 0.1643, 0.6586, 0.012], ["N", 0.3325, 0.9969, 0.0151], ["N", 0.1694, 0.169, 0.0131], ["N", 0.3329, 0.4996, 0.014], ["N", 0.5027, 0.8356, 0.0133], ["N", 0.4992, 0.3329, 0.0132], ["N", 0.6678, 0.6623, 0.0133], ["N", 0.8349, 0.0004, 0.0143], ["N", 0.6645, 0.1659, 0.0139], ["N", 0.8362, 0.501, 0.0119], ["N", 0.9978, 0.827, 0.0144], ["N", 0.996, 0.3249, 0.0128], ["Ga", 0.1666, 0.665, 0.053], ["Ga", 0.3332, 0.9995, 0.0545], ["Ga", 0.1671, 0.1676, 0.0538], ["Ga", 0.3332, 0.5001, 0.0538], ["Ga", 0.5002, 0.833, 0.0538], ["Ga", 0.4985, 0.3336, 0.0543], ["Ga", 0.6676, 0.6658, 0.0534], ["Ga", 0.8337, 0.0007, 0.054], ["Ga", 0.6668, 0.1653, 0.0546], ["Ga", 0.8363, 0.5029, 0.0535], ["Ga", 0.9993, 0.8318, 0.054], ["Ga", 0.9994, 0.332, 0.0532], ["N", 0.0, 0.5, 0.067], ["N", 0.1667, 0.8333, 0.067], ["N", 0.0, 0.0, 0.067], ["N", 0.1667, 0.3333, 0.067], ["N", 0.3333, 0.6667, 0.067], ["N", 0.3333, 0.1667, 0.067], ["N", 0.5, 0.5, 0.067], ["N", 0.6667, 0.8333, 0.067], ["N", 0.5, 0.0, 0.067], ["N", 0.6667, 0.3333, 0.067], ["N", 0.8333, 0.6667, 0.067], ["N", 0.8333, 0.1667, 0.067], ["Ga", 0.0, 0.5, 0.1076], ["Ga", 0.1667, 0.8333, 0.1076], ["Ga", 0.0, 0.0, 0.1076], ["Ga", 0.1667, 0.3333, 0.1076], ["Ga", 0.3333, 0.6667, 0.1076], ["Ga", 0.3333, 0.1667, 0.1076], ["Ga", 0.5, 0.5, 0.1076], ["Ga", 0.6667, 0.8333, 0.1076], ["Ga", 0.5, 0.0, 0.1076], ["Ga", 0.6667, 0.3333, 0.1076], ["Ga", 0.8333, 0.6667, 0.1076], ["Ga", 0.8333, 0.1667, 0.1076], ["N", 0.1667, 0.6667, 0.1208], ["N", 0.3333, 1.0, 0.1208], ["N", 0.1667, 0.1667, 0.1208], ["N", 0.3333, 0.5, 0.1208], ["N", 0.5, 0.8333, 0.1208], ["N", 0.5, 0.3333, 0.1208], ["N", 0.6667, 0.6667, 0.1208], ["N", 0.8333, 1.0, 0.1208], ["N", 0.6667, 0.1667, 0.1208], ["N", 0.8333, 0.5, 0.1208], ["N", 0.0, 0.8333, 0.1208], ["N", 1.0, 0.3333, 0.1208], ["Ga", 0.1667, 0.6667, 0.1614], ["Ga", 0.3333, 1.0, 0.1614], ["Ga", 0.1667, 0.1667, 0.1614], ["Ga", 0.3333, 0.5, 0.1614], ["Ga", 0.5, 0.8333, 0.1614], ["Ga", 0.5, 0.3333, 0.1614], ["Ga", 0.6667, 0.6667, 0.1614], ["Ga", 0.8333, 1.0, 0.1614], ["Ga", 0.6667, 0.1667, 0.1614], ["Ga", 0.8333, 0.5, 0.1614], ["Ga", 0.0, 0.8333, 0.1614], ["Ga", 1.0, 0.3333, 0.1614], ["N", 0.0, 0.5, 0.1746], ["N", 0.1667, 0.8333, 0.1746], ["N", 0.0, 0.0, 0.1746], ["N", 0.1667, 0.3333, 0.1746], ["N", 0.3333, 0.6667, 0.1746], ["N", 0.3333, 0.1667, 0.1746], ["N", 0.5, 0.5, 0.1746], ["N", 0.6667, 0.8333, 0.1746], ["N", 0.5, 0.0, 0.1746], ["N", 0.6667, 0.3333, 0.1746], ["N", 0.8333, 0.6667, 0.1746], ["N", 0.8333, 0.1667, 0.1746], ["Ga", 0.0, 0.5, 0.2152], ["Ga", 0.1667, 0.8333, 0.2152], ["Ga", 0.0, 0.0, 0.2152], ["Ga", 0.1667, 0.3333, 0.2152], ["Ga", 0.3333, 0.6667, 0.2152], ["Ga", 0.3333, 0.1667, 0.2152], ["Ga", 0.5, 0.5, 0.2152], ["Ga", 0.6667, 0.8333, 0.2152], ["Ga", 0.5, 0.0, 0.2152], ["Ga", 0.6667, 0.3333, 0.2152], ["Ga", 0.8333, 0.6667, 0.2152], ["Ga", 0.8333, 0.1667, 0.2152], ["N", 0.1667, 0.6667, 0.2284], ["N", 0.3333, 1.0, 0.2284], ["N", 0.1667, 0.1667, 0.2284], ["N", 0.3333, 0.5, 0.2284], ["N", 0.5, 0.8333, 0.2284], ["N", 0.5, 0.3333, 0.2284], ["N", 0.6667, 0.6667, 0.2284], ["N", 0.8333, 1.0, 0.2284], ["N", 0.6667, 0.1667, 0.2284], ["N", 0.8333, 0.5, 0.2284], ["N", 0.0, 0.8333, 0.2284], ["N", 1.0, 0.3333, 0.2284], ["H", 0.3333, 1.0, 0.2495], ["H", 0.1667, 0.1667, 0.2495], ["H", 0.3333, 0.5, 0.2495], ["H", 0.5, 0.8333, 0.2495], ["H", 0.6667, 0.6667, 0.2495], ["H", 0.6667, 0.1667, 0.2495], ["H", 0.8333, 0.5, 0.2495], ["H", 0.0, 0.8333, 0.2495], ["H", 1.0, 0.3333, 0.2495], ["O", 0.01, 0.1941, 0.9609], ["Si", 0.1433, 0.9682, 0.9057], ["Si", 0.6705, 0.0945, 0.6404], ["O", 0.7413, 0.6738, 0.84], ["In", 0.4359, 0.8174, 0.6939], ["O", 0.5197, 0.0751, 0.8654], ["O", 0.3866, 0.9695, 0.7008], ["O", 0.7658, 0.6141, 0.738], ["O", 0.0623, 0.4018, 0.6638], ["O", 0.9137, 0.6531, 0.6625], ["O", 0.361, 0.897, 0.8306], ["O", 0.5788, 0.7865, 0.8236], ["O", 0.2889, 0.987, 0.9188], ["Si", 0.5394, 0.2044, 0.7712], ["In", 0.2623, 0.6496, 0.7452], ["O", 0.2003, 0.4646, 0.7637], ["Si", 0.0035, 0.3413, 0.633], ["O", 0.0077, 0.8308, 0.9172], ["Si", 0.415, 0.4954, 0.8854], ["Si", 0.9496, 0.4361, 0.8311], ["O", 0.9046, 0.5522, 0.8397], ["Si", 0.6144, 0.0339, 0.9419], ["O", 0.8332, 0.5672, 0.9084], ["O", 0.3402, 0.1359, 0.9641], ["O", 0.6544, 0.5968, 0.663], ["O", 0.9463, 0.2503, 0.7801], ["O", 0.9711, 0.8332, 0.7627], ["Si", 0.7213, 0.8556, 0.9343], ["O", 0.2203, 0.9831, 0.7403], ["O", 0.1705, 0.3536, 0.8139], ["In", 0.9403, 0.1525, 0.8888], ["In", 0.6847, 0.452, 0.8818], ["Si", 0.0962, 0.3924, 0.7886], ["O", 0.9754, 0.4252, 0.9619], ["O", 0.4727, 0.6778, 0.6599], ["O", 0.1238, 0.1017, 0.9177], ["O", 0.7233, 0.8339, 0.9665], ["O", 0.1145, 0.7098, 0.7458], ["O", 0.712, 0.4164, 0.64], ["Si", 0.3436, 0.9028, 0.7971], ["Si", 0.3543, 0.0683, 0.7201], ["Si", 0.1483, 0.0388, 0.6374], ["O", 0.3732, 0.2358, 0.8327], ["O", 0.4858, 0.3997, 0.8888], ["O", 0.8678, 0.0042, 0.9245], ["Si", 0.7927, 0.2047, 0.7924], ["Si", 0.4933, 0.3644, 0.8163], ["In", 0.3316, 0.0544, 0.8501], ["O", 0.264, 0.6072, 0.7011], ["O", 0.4671, 0.2385, 0.6595], ["O", 0.5836, 0.934, 0.6561], ["O", 0.2748, 0.0748, 0.616], ["O", 0.4684, 0.4989, 0.6219], ["O", 0.2099, 0.418, 0.9588], ["O", 0.2021, 0.8459, 0.9649], ["O", 0.4582, 0.0665, 0.7909], ["Si", 0.8121, 0.704, 0.7658], ["Si", 0.0458, 0.3478, 0.9464], ["O", 0.9706, 0.4509, 0.6179], ["O", 0.6221, 0.1354, 0.9174], ["Si", 0.3425, 0.2509, 0.6747], ["O", 0.5129, 0.3244, 0.7849], ["O", 0.4813, 0.7858, 0.7343], ["O", 0.6533, 0.8262, 0.6171], ["O", 0.0858, 0.7439, 0.6158], ["Si", 0.4921, 0.5393, 0.6542], ["O", 0.1571, 0.6827, 0.6645], ["Si", 0.1164, 0.5429, 0.6833], ["Si", 0.5189, 0.794, 0.6346], ["Si", 0.0751, 0.7501, 0.6486], ["Si", 0.5814, 0.654, 0.8369], ["O", 0.488, 0.1635, 0.7403], ["O", 0.5233, 0.6378, 0.8684], ["O", 0.0533, 0.1768, 0.8554], ["O", 0.7353, 0.1034, 0.9644], ["O", 0.1283, 0.9096, 0.6576], ["O", 0.6948, 0.0357, 0.7988], ["Si", 0.6317, 0.3094, 0.6663], ["Si", 0.1219, 0.8468, 0.7586], ["O", 0.3814, 0.7945, 0.7826], ["O", 0.3244, 0.1815, 0.7048], ["O", 0.4705, 0.9948, 0.9601], ["O", 0.0209, 0.9703, 0.9659], ["O", 0.7351, 0.0654, 0.874], ["O", 0.7958, 0.6621, 0.6158], ["Si", 0.7845, 0.5704, 0.8237], ["O", 0.3801, 0.5402, 0.9153], ["O", 0.7107, 0.7598, 0.7753], ["O", 0.5653, 0.0704, 0.6158], ["O", 0.0072, 0.9987, 0.6205], ["O", 0.4889, 0.511, 0.8185], ["O", 0.6814, 0.1935, 0.6654], ["O", 0.3788, 0.7511, 0.6174], ["O", 0.1901, 0.8749, 0.7901], ["Si", 0.6591, 0.1547, 0.8845], ["O", 0.1139, 0.3109, 0.6178], ["O", 0.041, 0.4099, 0.8541], ["O", 0.1594, 0.9748, 0.873], ["O", 0.7354, 0.7343, 0.9191], ["O", 0.0202, 0.3203, 0.9143], ["O", 0.3887, 0.4164, 0.675], ["In", 0.5848, 0.8373, 0.7733], ["O", 0.7527, 0.315, 0.878], ["Si", 0.3166, 0.9906, 0.9517], ["Si", 0.7686, 0.5833, 0.644], ["In", 0.8477, 0.5471, 0.71], ["O", 0.7048, 0.2513, 0.7725], ["O", 0.4743, 0.4877, 0.9625], ["Si", 0.86, 0.6952, 0.9273], ["O", 0.8151, 0.2831, 0.8224], ["O", 0.6715, 0.3854, 0.6953], ["O", 0.045, 0.4945, 0.8033], ["O", 0.1965, 0.1694, 0.6584], ["O", 0.6021, 0.8954, 0.9269], ["O", 0.6472, 0.4158, 0.8319], ["O", 0.3908, 0.6778, 0.9628], ["In", 0.5868, 0.9653, 0.838], ["Si", 0.014, 0.0683, 0.9432], ["O", 0.8564, 0.6596, 0.9598], ["Si", 0.3741, 0.5379, 0.9486], ["Si", 0.1407, 0.3398, 0.847], ["O", 0.813, 0.6041, 0.7917], ["O", 0.2751, 0.4205, 0.8668], ["O", 0.9964, 0.4998, 0.7059], ["O", 0.8374, 0.1782, 0.6268]]}, "structure_after_r2scan": {"lattice_angstrom": [[9.567, 5.524, 0.0], [-9.567, 5.524, 0.0], [0.0, 0.0, 48.285]], "sites_fractional": [["Ga", 0.9998, 0.5001, 0.5815], ["Ga", 0.16, 0.8273, 0.5824], ["Ga", 0.0007, 0.001, 0.5825], ["Ga", 0.1621, 0.3325, 0.5811], ["Ga", 0.3372, 0.6763, 0.5814], ["Ga", 0.324, 0.1545, 0.5822], ["Ga", 0.4964, 0.5028, 0.584], ["Ga", 0.6659, 0.8312, 0.5797], ["Ga", 0.5029, 0.0027, 0.5802], ["Ga", 0.6673, 0.3358, 0.5774], ["Ga", 0.8327, 0.6706, 0.5797], ["Ga", 0.8347, 0.1681, 0.5811], ["N", 0.1662, 0.6644, 0.5679], ["N", 0.3319, 0.9928, 0.5678], ["N", 0.1665, 0.1684, 0.5678], ["N", 0.3313, 0.5029, 0.5693], ["N", 0.5038, 0.8388, 0.5663], ["N", 0.495, 0.3307, 0.5707], ["N", 0.6605, 0.6625, 0.567], ["N", 0.8339, 0.0018, 0.5688], ["N", 0.6719, 0.1723, 0.5669], ["N", 0.8336, 0.5023, 0.5678], ["N", 0.9996, 0.8361, 0.5673], ["N", 0.9963, 0.3321, 0.5667], ["Ga", 0.167, 0.6666, 0.5277], ["Ga", 0.3326, 0.9982, 0.5277], ["Ga", 0.1662, 0.1668, 0.5278], ["Ga", 0.333, 0.5007, 0.5284], ["Ga", 0.5002, 0.8338, 0.5269], ["Ga", 0.4977, 0.3331, 0.5281], ["Ga", 0.6651, 0.6657, 0.5273], ["Ga", 0.8341, 0.0005, 0.5278], ["Ga", 0.6679, 0.1667, 0.5266], ["Ga", 0.8347, 0.5012, 0.5271], ["Ga", 0.0007, 0.8345, 0.5275], ["Ga", 0.9996, 0.3331, 0.5271], ["N", 0.0, 0.5, 0.514], ["N", 0.1667, 0.8333, 0.514], ["N", 0.0, 0.0, 0.514], ["N", 0.1667, 0.3333, 0.514], ["N", 0.3333, 0.6667, 0.514], ["N", 0.3333, 0.1667, 0.514], ["N", 0.5, 0.5, 0.514], ["N", 0.6667, 0.8333, 0.514], ["N", 0.5, 0.0, 0.514], ["N", 0.6667, 0.3333, 0.514], ["N", 0.8333, 0.6667, 0.514], ["N", 0.8333, 0.1667, 0.514], ["Ga", 0.0, 0.5, 0.4735], ["Ga", 0.1667, 0.8333, 0.4735], ["Ga", 0.0, 0.0, 0.4735], ["Ga", 0.1667, 0.3333, 0.4735], ["Ga", 0.3333, 0.6667, 0.4735], ["Ga", 0.3333, 0.1667, 0.4735], ["Ga", 0.5, 0.5, 0.4735], ["Ga", 0.6667, 0.8333, 0.4735], ["Ga", 0.5, 0.0, 0.4735], ["Ga", 0.6667, 0.3333, 0.4735], ["Ga", 0.8333, 0.6667, 0.4735], ["Ga", 0.8333, 0.1667, 0.4735], ["N", 0.1667, 0.6667, 0.4602], ["N", 0.3333, 1.0, 0.4602], ["N", 0.1667, 0.1667, 0.4602], ["N", 0.3333, 0.5, 0.4602], ["N", 0.5, 0.8333, 0.4602], ["N", 0.5, 0.3333, 0.4602], ["N", 0.6667, 0.6667, 0.4602], ["N", 0.8333, 1.0, 0.4602], ["N", 0.6667, 0.1667, 0.4602], ["N", 0.8333, 0.5, 0.4602], ["N", 0.0, 0.8333, 0.4602], ["N", 1.0, 0.3333, 0.4602], ["Ga", 0.1667, 0.6667, 0.4197], ["Ga", 0.3333, 1.0, 0.4197], ["Ga", 0.1667, 0.1667, 0.4197], ["Ga", 0.3333, 0.5, 0.4197], ["Ga", 0.5, 0.8333, 0.4197], ["Ga", 0.5, 0.3333, 0.4197], ["Ga", 0.6667, 0.6667, 0.4197], ["Ga", 0.8333, 1.0, 0.4197], ["Ga", 0.6667, 0.1667, 0.4197], ["Ga", 0.8333, 0.5, 0.4197], ["Ga", 0.0, 0.8333, 0.4197], ["Ga", 1.0, 0.3333, 0.4197], ["N", 0.0, 0.5, 0.4065], ["N", 0.1667, 0.8333, 0.4065], ["N", 0.0, 0.0, 0.4065], ["N", 0.1667, 0.3333, 0.4065], ["N", 0.3333, 0.6667, 0.4065], ["N", 0.3333, 0.1667, 0.4065], ["N", 0.5, 0.5, 0.4065], ["N", 0.6667, 0.8333, 0.4065], ["N", 0.5, 0.0, 0.4065], ["N", 0.6667, 0.3333, 0.4065], ["N", 0.8333, 0.6667, 0.4065], ["N", 0.8333, 0.1667, 0.4065], ["Ga", 0.0, 0.5, 0.3659], ["Ga", 0.1667, 0.8333, 0.3659], ["Ga", 0.0, 0.0, 0.3659], ["Ga", 0.1667, 0.3333, 0.3659], ["Ga", 0.3333, 0.6667, 0.3659], ["Ga", 0.3333, 0.1667, 0.3659], ["Ga", 0.5, 0.5, 0.3659], ["Ga", 0.6667, 0.8333, 0.3659], ["Ga", 0.5, 0.0, 0.3659], ["Ga", 0.6667, 0.3333, 0.3659], ["Ga", 0.8333, 0.6667, 0.3659], ["Ga", 0.8333, 0.1667, 0.3659], ["N", 0.1667, 0.6667, 0.3527], ["N", 0.3333, 1.0, 0.3527], ["N", 0.1667, 0.1667, 0.3527], ["N", 0.3333, 0.5, 0.3527], ["N", 0.5, 0.8333, 0.3527], ["N", 0.5, 0.3333, 0.3527], ["N", 0.6667, 0.6667, 0.3527], ["N", 0.8333, 1.0, 0.3527], ["N", 0.6667, 0.1667, 0.3527], ["N", 0.8333, 0.5, 0.3527], ["N", 0.0, 0.8333, 0.3527], ["N", 1.0, 0.3333, 0.3527], ["H", 0.3333, 1.0, 0.3315], ["H", 0.1667, 0.1667, 0.3315], ["H", 0.3333, 0.5, 0.3315], ["H", 0.5, 0.8333, 0.3315], ["H", 0.6667, 0.6667, 0.3315], ["H", 0.6667, 0.1667, 0.3315], ["H", 0.8333, 0.5, 0.3315], ["H", 0.0, 0.8333, 0.3315], ["H", 1.0, 0.3333, 0.3315], ["Ga", 0.9982, 0.492, 0.998], ["Ga", 0.1627, 0.8288, 0.0013], ["Ga", 0.9987, 0.9956, 0.0021], ["Ga", 0.167, 0.3346, 0.0003], ["Ga", 0.3356, 0.6674, 0.9986], ["Ga", 0.3314, 0.1627, 0.0007], ["Ga", 0.4989, 0.5011, 0.9994], ["Ga", 0.668, 0.8317, 0.0015], ["Ga", 0.4958, 0.9989, 0.0012], ["Ga", 0.6666, 0.3344, 0.0061], ["Ga", 0.8336, 0.6701, 0.9964], ["Ga", 0.8253, 0.1572, 0.9976], ["N", 0.1644, 0.6596, 0.0121], ["N", 0.3319, 0.9972, 0.0149], ["N", 0.1677, 0.1686, 0.013], ["N", 0.3319, 0.4996, 0.0138], ["N", 0.5007, 0.835, 0.0129], ["N", 0.4984, 0.3333, 0.0129], ["N", 0.667, 0.6627, 0.0132], ["N", 0.8334, 0.0007, 0.014], ["N", 0.6633, 0.1659, 0.0138], ["N", 0.8358, 0.5017, 0.0117], ["N", 0.9967, 0.8275, 0.0142], ["N", 0.9944, 0.3246, 0.0126], ["Ga", 0.1667, 0.6652, 0.053], ["Ga", 0.3331, 0.9995, 0.0545], ["Ga", 0.1667, 0.1676, 0.0537], ["Ga", 0.3331, 0.5002, 0.0537], ["Ga", 0.4998, 0.8331, 0.0536], ["Ga", 0.4984, 0.3337, 0.0541], ["Ga", 0.6675, 0.6658, 0.0533], ["Ga", 0.8335, 0.0009, 0.0538], ["Ga", 0.6666, 0.1653, 0.0545], ["Ga", 0.8362, 0.5031, 0.0534], ["Ga", 0.9991, 0.8318, 0.0539], ["Ga", 0.999, 0.3318, 0.0531], ["N", 0.0, 0.5, 0.067], ["N", 0.1667, 0.8333, 0.067], ["N", 0.0, 0.0, 0.067], ["N", 0.1667, 0.3333, 0.067], ["N", 0.3333, 0.6667, 0.067], ["N", 0.3333, 0.1667, 0.067], ["N", 0.5, 0.5, 0.067], ["N", 0.6667, 0.8333, 0.067], ["N", 0.5, 0.0, 0.067], ["N", 0.6667, 0.3333, 0.067], ["N", 0.8333, 0.6667, 0.067], ["N", 0.8333, 0.1667, 0.067], ["Ga", 0.0, 0.5, 0.1076], ["Ga", 0.1667, 0.8333, 0.1076], ["Ga", 0.0, 0.0, 0.1076], ["Ga", 0.1667, 0.3333, 0.1076], ["Ga", 0.3333, 0.6667, 0.1076], ["Ga", 0.3333, 0.1667, 0.1076], ["Ga", 0.5, 0.5, 0.1076], ["Ga", 0.6667, 0.8333, 0.1076], ["Ga", 0.5, 0.0, 0.1076], ["Ga", 0.6667, 0.3333, 0.1076], ["Ga", 0.8333, 0.6667, 0.1076], ["Ga", 0.8333, 0.1667, 0.1076], ["N", 0.1667, 0.6667, 0.1208], ["N", 0.3333, 1.0, 0.1208], ["N", 0.1667, 0.1667, 0.1208], ["N", 0.3333, 0.5, 0.1208], ["N", 0.5, 0.8333, 0.1208], ["N", 0.5, 0.3333, 0.1208], ["N", 0.6667, 0.6667, 0.1208], ["N", 0.8333, 1.0, 0.1208], ["N", 0.6667, 0.1667, 0.1208], ["N", 0.8333, 0.5, 0.1208], ["N", 0.0, 0.8333, 0.1208], ["N", 1.0, 0.3333, 0.1208], ["Ga", 0.1667, 0.6667, 0.1614], ["Ga", 0.3333, 1.0, 0.1614], ["Ga", 0.1667, 0.1667, 0.1614], ["Ga", 0.3333, 0.5, 0.1614], ["Ga", 0.5, 0.8333, 0.1614], ["Ga", 0.5, 0.3333, 0.1614], ["Ga", 0.6667, 0.6667, 0.1614], ["Ga", 0.8333, 1.0, 0.1614], ["Ga", 0.6667, 0.1667, 0.1614], ["Ga", 0.8333, 0.5, 0.1614], ["Ga", 0.0, 0.8333, 0.1614], ["Ga", 1.0, 0.3333, 0.1614], ["N", 0.0, 0.5, 0.1746], ["N", 0.1667, 0.8333, 0.1746], ["N", 0.0, 0.0, 0.1746], ["N", 0.1667, 0.3333, 0.1746], ["N", 0.3333, 0.6667, 0.1746], ["N", 0.3333, 0.1667, 0.1746], ["N", 0.5, 0.5, 0.1746], ["N", 0.6667, 0.8333, 0.1746], ["N", 0.5, 0.0, 0.1746], ["N", 0.6667, 0.3333, 0.1746], ["N", 0.8333, 0.6667, 0.1746], ["N", 0.8333, 0.1667, 0.1746], ["Ga", 0.0, 0.5, 0.2152], ["Ga", 0.1667, 0.8333, 0.2152], ["Ga", 0.0, 0.0, 0.2152], ["Ga", 0.1667, 0.3333, 0.2152], ["Ga", 0.3333, 0.6667, 0.2152], ["Ga", 0.3333, 0.1667, 0.2152], ["Ga", 0.5, 0.5, 0.2152], ["Ga", 0.6667, 0.8333, 0.2152], ["Ga", 0.5, 0.0, 0.2152], ["Ga", 0.6667, 0.3333, 0.2152], ["Ga", 0.8333, 0.6667, 0.2152], ["Ga", 0.8333, 0.1667, 0.2152], ["N", 0.1667, 0.6667, 0.2284], ["N", 0.3333, 1.0, 0.2284], ["N", 0.1667, 0.1667, 0.2284], ["N", 0.3333, 0.5, 0.2284], ["N", 0.5, 0.8333, 0.2284], ["N", 0.5, 0.3333, 0.2284], ["N", 0.6667, 0.6667, 0.2284], ["N", 0.8333, 1.0, 0.2284], ["N", 0.6667, 0.1667, 0.2284], ["N", 0.8333, 0.5, 0.2284], ["N", 0.0, 0.8333, 0.2284], ["N", 1.0, 0.3333, 0.2284], ["H", 0.3333, 1.0, 0.2495], ["H", 0.1667, 0.1667, 0.2495], ["H", 0.3333, 0.5, 0.2495], ["H", 0.5, 0.8333, 0.2495], ["H", 0.6667, 0.6667, 0.2495], ["H", 0.6667, 0.1667, 0.2495], ["H", 0.8333, 0.5, 0.2495], ["H", 0.0, 0.8333, 0.2495], ["H", 1.0, 0.3333, 0.2495], ["O", 0.996, 0.1918, 0.9606], ["Si", 0.1326, 0.9695, 0.9054], ["Si", 0.6653, 0.091, 0.6403], ["O", 0.7208, 0.6663, 0.8388], ["In", 0.425, 0.8116, 0.6937], ["O", 0.5067, 0.0815, 0.8648], ["O", 0.3716, 0.961, 0.7001], ["O", 0.7564, 0.6191, 0.736], ["O", 0.055, 0.3961, 0.6636], ["O", 0.9058, 0.6481, 0.6621], ["O", 0.3505, 0.9004, 0.83], ["O", 0.5621, 0.7833, 0.8223], ["O", 0.2778, 0.9868, 0.9186], ["Si", 0.5238, 0.2009, 0.7698], ["In", 0.2465, 0.6457, 0.7445], ["O", 0.1801, 0.4594, 0.7626], ["Si", 0.9971, 0.3359, 0.6328], ["O", 0.9957, 0.8327, 0.9168], ["Si", 0.4017, 0.4898, 0.8841], ["Si", 0.9355, 0.437, 0.8305], ["O", 0.885, 0.5496, 0.8385], ["Si", 0.6039, 0.0341, 0.9414], ["O", 0.8225, 0.5687, 0.9075], ["O", 0.3316, 0.1356, 0.9638], ["O", 0.6478, 0.5953, 0.6624], ["O", 0.9288, 0.2463, 0.78], ["O", 0.9611, 0.8366, 0.761], ["Si", 0.7096, 0.8554, 0.9337], ["O", 0.2192, 0.9839, 0.7415], ["O", 0.1552, 0.3547, 0.8134], ["In", 0.9234, 0.1535, 0.8884], ["In", 0.6795, 0.4572, 0.8795], ["Si", 0.0784, 0.3891, 0.7879], ["O", 0.9824, 0.4344, 0.9617], ["O", 0.4668, 0.6758, 0.6601], ["O", 0.1139, 0.1031, 0.9176], ["O", 0.7094, 0.8334, 0.9658], ["O", 0.0992, 0.7083, 0.7441], ["O", 0.7005, 0.4132, 0.6384], ["Si", 0.3268, 0.8984, 0.7965], ["Si", 0.3464, 0.0643, 0.7195], ["Si", 0.142, 0.0348, 0.6371], ["O", 0.3543, 0.2326, 0.8302], ["O", 0.4778, 0.3982, 0.8859], ["O", 0.8563, 0.0029, 0.9238], ["Si", 0.7767, 0.203, 0.7927], ["Si", 0.4749, 0.3606, 0.8138], ["In", 0.319, 0.0574, 0.8494], ["O", 0.2536, 0.6021, 0.7008], ["O", 0.4594, 0.2348, 0.6591], ["O", 0.5779, 0.9318, 0.6563], ["O", 0.2698, 0.0734, 0.616], ["O", 0.4629, 0.4992, 0.6216], ["O", 0.2066, 0.4066, 0.9582], ["O", 0.1918, 0.8461, 0.9646], ["O", 0.437, 0.0601, 0.7884], ["Si", 0.8013, 0.7083, 0.764], ["Si", 0.043, 0.3483, 0.9461], ["O", 0.9619, 0.4438, 0.6175], ["O", 0.6096, 0.1358, 0.9171], ["Si", 0.3348, 0.2473, 0.6744], ["O", 0.4909, 0.319, 0.7822], ["O", 0.4675, 0.7825, 0.7342], ["O", 0.6487, 0.8257, 0.6171], ["O", 0.0806, 0.7403, 0.6154], ["Si", 0.4852, 0.5369, 0.654], ["O", 0.1477, 0.6758, 0.664], ["Si", 0.1066, 0.5366, 0.683], ["Si", 0.5143, 0.7923, 0.6347], ["Si", 0.0674, 0.7451, 0.6482], ["Si", 0.5623, 0.649, 0.8354], ["O", 0.4861, 0.1631, 0.738], ["O", 0.5029, 0.6331, 0.8667], ["O", 0.0302, 0.177, 0.8542], ["O", 0.7248, 0.1046, 0.964], ["O", 0.1203, 0.9045, 0.6572], ["O", 0.6768, 0.0344, 0.7989], ["Si", 0.6251, 0.3082, 0.6653], ["Si", 0.1102, 0.8452, 0.7581], ["O", 0.3636, 0.7883, 0.7825], ["O", 0.3137, 0.1755, 0.7042], ["O", 0.4602, 0.9928, 0.9598], ["O", 0.0089, 0.9691, 0.9654], ["O", 0.7171, 0.0629, 0.8738], ["O", 0.7926, 0.663, 0.6156], ["Si", 0.7663, 0.5669, 0.8215], ["O", 0.3719, 0.5333, 0.9147], ["O", 0.7014, 0.7661, 0.7732], ["O", 0.5612, 0.0668, 0.6156], ["O", 0.0021, 0.9958, 0.62], ["O", 0.4724, 0.5084, 0.8163], ["O", 0.6755, 0.1932, 0.6646], ["O", 0.3747, 0.7479, 0.6173], ["O", 0.1703, 0.8631, 0.7901], ["Si", 0.6447, 0.156, 0.8841], ["O", 0.1094, 0.309, 0.6174], ["O", 0.0323, 0.4185, 0.8533], ["O", 0.1481, 0.9771, 0.8728], ["O", 0.7233, 0.7336, 0.9186], ["O", 0.0135, 0.3206, 0.9142], ["O", 0.3816, 0.4128, 0.6745], ["In", 0.5681, 0.8351, 0.7732], ["O", 0.7436, 0.316, 0.8779], ["Si", 0.307, 0.9901, 0.9514], ["Si", 0.7609, 0.5807, 0.6435], ["In", 0.843, 0.5502, 0.7094], ["O", 0.6893, 0.2518, 0.7733], ["O", 0.4747, 0.4922, 0.9621], ["Si", 0.8488, 0.6955, 0.9268], ["O", 0.8028, 0.2817, 0.8228], ["O", 0.6681, 0.3893, 0.6937], ["O", 0.0264, 0.4922, 0.8021], ["O", 0.1885, 0.1654, 0.6581], ["O", 0.5909, 0.8958, 0.9261], ["O", 0.63, 0.4102, 0.8285], ["O", 0.3755, 0.6702, 0.9618], ["In", 0.5711, 0.9625, 0.8379], ["Si", 0.0017, 0.0671, 0.9427], ["O", 0.8454, 0.6591, 0.9593], ["Si", 0.3679, 0.5333, 0.948], ["Si", 0.1246, 0.3404, 0.8464], ["O", 0.7996, 0.607, 0.7899], ["O", 0.2584, 0.4119, 0.8667], ["O", 0.9853, 0.4937, 0.7053], ["O", 0.8325, 0.173, 0.6268]]}, "definitions": "The barrier for holes is the channel's valence edge less the insulator's, and that for electrons is the insulator's conduction edge less the channel's. By our own rule, the glass's valence edge passes over one filled level for every 20 anions, which in oxides usually puts it 0.2 to 0.7 eV under the highest, and with nitrogen can put it further. Its conduction edge passes over up to as many empty levels that are spread over fewer than ten atoms.", "run_times": ["r²SCAN and HSE06 on the channel's crystal (4 atoms): 11 s on 16 vCPUs (Intel Xeon).", "melt, quench and vibrations of the glass with PET-MAD, 6 runs (116 atoms): 4,463 to 4,695 s each on 4 vCPUs (AMD EPYC).", "r²SCAN relaxation of the glass in the DFT code, 6 runs (116 atoms): 132 to 743 s each on 16 vCPUs (AMD EPYC, Intel Xeon).", "levels of the glass in the DFT code, once with HSE06 and twice with dielectric-dependent PBE0, 6 runs (116 atoms): 223 to 407 s each on 16 vCPUs (AMD EPYC).", "melt and quench of the insulator on the channel with PET-MAD, 10 runs (293 atoms): 1,203 to 4,029 s each on 16 vCPUs (AMD EPYC).", "r²SCAN relaxation of the stack in the DFT code, 10 runs (383 atoms): 276 to 1,122 s each on 16 vCPUs (AMD EPYC, Intel Xeon)."]}